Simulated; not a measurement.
{"formula": "Sc2O2(SeO3)", "space_group": "P2_1/c", "property": "infrared spectrum", "method": {"name": "r²SCAN, from the harmonic vibrations at Γ and the Born charges", "program": "dft", "known_error": "In our tests of r²SCAN on 200 measured infrared and Raman lines of 41 crystals, half of the frequencies were within 1.6% and nine in ten within 7%, soft ones worst, but no intensity was compared with a measurement."}, "notes": ["By symmetry, the optical modes are 24Ag + 24Bg, seen in Raman spectra alone; and 23Au + 22Bu, seen in infrared spectra alone.", "Only a few kinds of bond are examined in naming a mode's motion, so it may also stretch others.", "The lines are at their harmonic, transverse frequencies. Stability away from Γ wasn't calculated. Intensities are areas, averaged over directions and for a mole of the formula as it's written. A relative one has the largest as 100, and is null where symmetry forbids the line. Brackets give the direction of the field that is absorbed. Only the main shares of the kinetic energy are given.", "The remaining notes are on the crystal's structure and ground state.", "The gap in r²SCAN is typically 20 to 30% too narrow, by our tests."], "values": {"infrared_active_lines": 45, "strongest_line_cm-1": 474, "its_intensity_km_per_mol": 1269, "total_intensity_km_per_mol": 7521, "highest_polar_longitudinal_frequency_cm-1": 910, "lines": [{"frequency_cm-1": 84, "symmetry": "Au (∥ b)", "relative_intensity": 0, "raman_active": false, "kinetic_energy": "Se 41%, O 32%, Sc 27%"}, {"frequency_cm-1": 85, "symmetry": "Ag", "relative_intensity": null, "raman_active": true, "kinetic_energy": "Se 60%, O 33%", "motion": "shifts SeO₃ groups"}, {"frequency_cm-1": 87, "symmetry": "Bu (⊥ b)", "relative_intensity": 0, "raman_active": false, "kinetic_energy": "Se 48%, O 43%", "motion": "shifts SeO₃ groups"}, {"frequency_cm-1": 92, "symmetry": "Bg", "relative_intensity": null, "raman_active": true, "kinetic_energy": "Se 53%, O 31%, Sc 16%", "motion": "shifts SeO₃ groups"}, {"frequency_cm-1": 106, "symmetry": "Au (∥ b)", "relative_intensity": 0, "raman_active": false, "kinetic_energy": "O 53%, Se 30%, Sc 17%"}, {"frequency_cm-1": 116, "symmetry": "Bg", "relative_intensity": null, "raman_active": true, "kinetic_energy": "Se 42%, O 39%, Sc 19%", "motion": "shifts SeO₃ groups"}, {"frequency_cm-1": 118, "symmetry": "Ag", "relative_intensity": null, "raman_active": true, "kinetic_energy": "O 49%, Se 39%"}, {"frequency_cm-1": 126, "symmetry": "Bu (⊥ b)", "relative_intensity": 0, "raman_active": false, "kinetic_energy": "O 51%, Sc 33%, Se 16%"}, {"frequency_cm-1": 136, "symmetry": "Bg", "relative_intensity": null, "raman_active": true, "kinetic_energy": "Se 63%, O 35%", "motion": "shifts SeO₃ groups"}, {"frequency_cm-1": 141, "symmetry": "Ag", "relative_intensity": null, "raman_active": true, "kinetic_energy": "Se 39%, O 31%, Sc 30%"}, {"frequency_cm-1": 142, "symmetry": "Au (∥ b)", "relative_intensity": 0, "raman_active": false, "kinetic_energy": "Se 41%, O 34%, Sc 26%", "motion": "shifts SeO₃ groups"}, {"frequency_cm-1": 143, "symmetry": "Bu (⊥ b)", "relative_intensity": 4, "raman_active": false, "kinetic_energy": "O 44%, Sc 36%, Se 19%"}, {"frequency_cm-1": 154, "symmetry": "Ag", "relative_intensity": null, "raman_active": true, "kinetic_energy": "O 66%, Sc 22%"}, {"frequency_cm-1": 165, "symmetry": "Bg", "relative_intensity": null, "raman_active": true, "kinetic_energy": "O 56%, Sc 30%"}, {"frequency_cm-1": 170, "symmetry": "Au (∥ b)", "relative_intensity": 0, "raman_active": false, "kinetic_energy": "O 78%, Sc 16%", "motion": "turns SeO₃ groups"}, {"frequency_cm-1": 181, "symmetry": "Bu (⊥ b)", "relative_intensity": 2, "raman_active": false, "kinetic_energy": "O 71%, Sc 22%", "motion": "turns SeO₃ groups"}, {"frequency_cm-1": 181, "symmetry": "Bg", "relative_intensity": null, "raman_active": true, "kinetic_energy": "O 51%, Sc 39%"}, {"frequency_cm-1": 185, "symmetry": "Ag", "relative_intensity": null, "raman_active": true, "kinetic_energy": "Se 37%, Sc 34%, O 29%"}, {"frequency_cm-1": 194, "symmetry": "Ag", "relative_intensity": null, "raman_active": true, "kinetic_energy": "O 52%, Sc 42%"}, {"frequency_cm-1": 200, "symmetry": "Au (∥ b)", "relative_intensity": 2, "raman_active": false, "kinetic_energy": "O 48%, Sc 40%"}, {"frequency_cm-1": 210, "symmetry": "Au (∥ b)", "relative_intensity": 0, "raman_active": false, "kinetic_energy": "O 64%, Sc 24%"}, {"frequency_cm-1": 212, "symmetry": "Bg", "relative_intensity": null, "raman_active": true, "kinetic_energy": "Sc 46%, O 46%"}, {"frequency_cm-1": 218, "symmetry": "Bu (⊥ b)", "relative_intensity": 5, "raman_active": false, "kinetic_energy": "Sc 78%, O 21%"}, {"frequency_cm-1": 224, "symmetry": "Ag", "relative_intensity": null, "raman_active": true, "kinetic_energy": "Sc 66%, O 33%"}, {"frequency_cm-1": 225, "symmetry": "Bu (⊥ b)", "relative_intensity": 2, "raman_active": false, "kinetic_energy": "O 60%, Se 31%"}, {"frequency_cm-1": 229, "symmetry": "Au (∥ b)", "relative_intensity": 0, "raman_active": false, "kinetic_energy": "Sc 78%, O 21%"}, {"frequency_cm-1": 235, "symmetry": "Bg", "relative_intensity": null, "raman_active": true, "kinetic_energy": "Sc 63%, O 35%"}, {"frequency_cm-1": 240, "symmetry": "Au (∥ b)", "relative_intensity": 0, "raman_active": false, "kinetic_energy": "Sc 49%, Se 31%, O 20%"}, {"frequency_cm-1": 243, "symmetry": "Bg", "relative_intensity": null, "raman_active": true, "kinetic_energy": "O 59%, Sc 30%"}, {"frequency_cm-1": 245, "symmetry": "Ag", "relative_intensity": null, "raman_active": true, "kinetic_energy": "O 59%, Sc 31%"}, {"frequency_cm-1": 246, "symmetry": "Bu (⊥ b)", "relative_intensity": 8, "raman_active": false, "kinetic_energy": "Sc 50%, O 43%"}, {"frequency_cm-1": 253, "symmetry": "Ag", "relative_intensity": null, "raman_active": true, "kinetic_energy": "Sc 45%, O 43%"}, {"frequency_cm-1": 265, "symmetry": "Bg", "relative_intensity": null, "raman_active": true, "kinetic_energy": "Sc 63%, O 29%"}, {"frequency_cm-1": 270, "symmetry": "Bu (⊥ b)", "relative_intensity": 17, "raman_active": false, "kinetic_energy": "O 68%, Sc 24%"}, {"frequency_cm-1": 272, "symmetry": "Au (∥ b)", "relative_intensity": 18, "raman_active": false, "kinetic_energy": "O 52%, Sc 41%"}, {"frequency_cm-1": 277, "symmetry": "Bg", "relative_intensity": null, "raman_active": true, "kinetic_energy": "O 66%, Sc 32%"}, {"frequency_cm-1": 277, "symmetry": "Ag", "relative_intensity": null, "raman_active": true, "kinetic_energy": "Sc 76%, O 19%"}, {"frequency_cm-1": 298, "symmetry": "Au (∥ b)", "relative_intensity": 3, "raman_active": false, "kinetic_energy": "O 61%, Sc 30%"}, {"frequency_cm-1": 303, "symmetry": "Bu (⊥ b)", "relative_intensity": 20, "raman_active": false, "kinetic_energy": "Sc 44%, O 39%, Se 16%"}, {"frequency_cm-1": 308, "symmetry": "Ag", "relative_intensity": null, "raman_active": true, "kinetic_energy": "O 68%, Sc 31%"}, {"frequency_cm-1": 329, "symmetry": "Bg", "relative_intensity": null, "raman_active": true, "kinetic_energy": "Sc 75%, O 16%"}, {"frequency_cm-1": 330, "symmetry": "Ag", "relative_intensity": null, "raman_active": true, "kinetic_energy": "Sc 60%, O 35%"}, {"frequency_cm-1": 332, "symmetry": "Au (∥ b)", "relative_intensity": 0, "raman_active": false, "kinetic_energy": "O 65%, Sc 31%"}, {"frequency_cm-1": 334, "symmetry": "Bu (⊥ b)", "relative_intensity": 23, "raman_active": false, "kinetic_energy": "O 59%, Sc 37%", "motion": "stretches Sc–O"}, {"frequency_cm-1": 343, "symmetry": "Au (∥ b)", "relative_intensity": 13, "raman_active": false, "kinetic_energy": "O 54%, Sc 44%", "motion": "stretches Sc–O"}, {"frequency_cm-1": 354, "symmetry": "Bu (⊥ b)", "relative_intensity": 4, "raman_active": false, "kinetic_energy": "O 65%, Sc 28%", "motion": "stretches Sc–O"}, {"frequency_cm-1": 359, "symmetry": "Bg", "relative_intensity": null, "raman_active": true, "kinetic_energy": "O 87%"}, {"frequency_cm-1": 370, "symmetry": "Ag", "relative_intensity": null, "raman_active": true, "kinetic_energy": "O 92%", "motion": "stretches Sc–O"}, {"frequency_cm-1": 375, "symmetry": "Bg", "relative_intensity": null, "raman_active": true, "kinetic_energy": "O 86%"}, {"frequency_cm-1": 377, "symmetry": "Au (∥ b)", "relative_intensity": 33, "raman_active": false, "kinetic_energy": "Sc 62%, O 38%", "motion": "stretches Sc–O"}, {"frequency_cm-1": 379, "symmetry": "Bu (⊥ b)", "relative_intensity": 14, "raman_active": false, "kinetic_energy": "O 72%, Sc 19%", "motion": "bends SeO₃ groups"}, {"frequency_cm-1": 387, "symmetry": "Bg", "relative_intensity": null, "raman_active": true, "kinetic_energy": "O 52%, Sc 46%", "motion": "stretches Sc–O"}, {"frequency_cm-1": 388, "symmetry": "Au (∥ b)", "relative_intensity": 32, "raman_active": false, "kinetic_energy": "O 87%", "motion": "stretches Sc–O"}, {"frequency_cm-1": 390, "symmetry": "Ag", "relative_intensity": null, "raman_active": true, "kinetic_energy": "O 65%, Sc 24%", "motion": "bends SeO₃ groups"}, {"frequency_cm-1": 395, "symmetry": "Bu (⊥ b)", "relative_intensity": 32, "raman_active": false, "kinetic_energy": "O 73%, Sc 25%", "motion": "stretches Sc–O"}, {"frequency_cm-1": 400, "symmetry": "Au (∥ b)", "relative_intensity": 0, "raman_active": false, "kinetic_energy": "O 78%", "motion": "bends SeO₃ groups"}, {"frequency_cm-1": 402, "symmetry": "Bg", "relative_intensity": null, "raman_active": true, "kinetic_energy": "O 60%, Sc 39%", "motion": "stretches Sc–O"}, {"frequency_cm-1": 413, "symmetry": "Ag", "relative_intensity": null, "raman_active": true, "kinetic_energy": "O 85%", "motion": "stretches Sc–O"}, {"frequency_cm-1": 417, "symmetry": "Ag", "relative_intensity": null, "raman_active": true, "kinetic_energy": "O 75%, Sc 22%", "motion": "stretches Sc–O"}, {"frequency_cm-1": 426, "symmetry": "Bg", "relative_intensity": null, "raman_active": true, "kinetic_energy": "O 72%, Sc 25%", "motion": "stretches Sc–O"}, {"frequency_cm-1": 427, "symmetry": "Au (∥ b)", "relative_intensity": 4, "raman_active": false, "kinetic_energy": "O 85%", "motion": "stretches Sc–O"}, {"frequency_cm-1": 434, "symmetry": "Ag", "relative_intensity": null, "raman_active": true, "kinetic_energy": "Sc 51%, O 48%", "motion": "stretches Sc–O"}, {"frequency_cm-1": 436, "symmetry": "Bu (⊥ b)", "relative_intensity": 5, "raman_active": false, "kinetic_energy": "O 83%", "motion": "bends SeO₃ groups"}, {"frequency_cm-1": 443, "symmetry": "Bg", "relative_intensity": null, "raman_active": true, "kinetic_energy": "O 68%, Sc 27%", "motion": "stretches Sc–O"}, {"frequency_cm-1": 446, "symmetry": "Bu (⊥ b)", "relative_intensity": 3, "raman_active": false, "kinetic_energy": "Sc 50%, O 47%"}, {"frequency_cm-1": 448, "symmetry": "Au (∥ b)", "relative_intensity": 44, "raman_active": false, "kinetic_energy": "O 81%", "motion": "stretches Sc–O"}, {"frequency_cm-1": 449, "symmetry": "Bg", "relative_intensity": null, "raman_active": true, "kinetic_energy": "O 83%", "motion": "stretches Sc–O"}, {"frequency_cm-1": 462, "symmetry": "Ag", "relative_intensity": null, "raman_active": true, "kinetic_energy": "O 85%", "motion": "bends SeO₃ groups"}, {"frequency_cm-1": 462, "symmetry": "Bu (⊥ b)", "relative_intensity": 43, "raman_active": false, "kinetic_energy": "O 66%, Sc 23%", "motion": "stretches Sc–O"}, {"frequency_cm-1": 474, "symmetry": "Bu (⊥ b)", "relative_intensity": 100, "raman_active": false, "kinetic_energy": "O 83%, Sc 16%", "motion": "stretches Sc–O"}, {"frequency_cm-1": 495, "symmetry": "Ag", "relative_intensity": null, "raman_active": true, "kinetic_energy": "O 84%", "motion": "stretches Sc–O"}, {"frequency_cm-1": 502, "symmetry": "Au (∥ b)", "relative_intensity": 0, "raman_active": false, "kinetic_energy": "O 88%", "motion": "stretches Sc–O"}, {"frequency_cm-1": 510, "symmetry": "Bg", "relative_intensity": null, "raman_active": true, "kinetic_energy": "O 87%", "motion": "stretches Sc–O"}, {"frequency_cm-1": 523, "symmetry": "Ag", "relative_intensity": null, "raman_active": true, "kinetic_energy": "O 94%", "motion": "stretches Sc–O"}, {"frequency_cm-1": 524, "symmetry": "Bu (⊥ b)", "relative_intensity": 33, "raman_active": false, "kinetic_energy": "O 88%", "motion": "stretches Sc–O"}, {"frequency_cm-1": 559, "symmetry": "Au (∥ b)", "relative_intensity": 0, "raman_active": false, "kinetic_energy": "O 93%", "motion": "stretches Sc–O"}, {"frequency_cm-1": 612, "symmetry": "Bg", "relative_intensity": null, "raman_active": true, "kinetic_energy": "O 88%", "motion": "stretches Sc–O"}, {"frequency_cm-1": 616, "symmetry": "Au (∥ b)", "relative_intensity": 1, "raman_active": false, "kinetic_energy": "O 78%, Sc 20%", "motion": "stretches Sc–O"}, {"frequency_cm-1": 619, "symmetry": "Bu (⊥ b)", "relative_intensity": 15, "raman_active": false, "kinetic_energy": "O 92%", "motion": "stretches Sc–O"}, {"frequency_cm-1": 631, "symmetry": "Bg", "relative_intensity": null, "raman_active": true, "kinetic_energy": "O 94%", "motion": "stretches Sc–O"}, {"frequency_cm-1": 641, "symmetry": "Ag", "relative_intensity": null, "raman_active": true, "kinetic_energy": "O 95%", "motion": "stretches Sc–O"}, {"frequency_cm-1": 674, "symmetry": "Ag", "relative_intensity": null, "raman_active": true, "kinetic_energy": "O 83%, Se 16%", "motion": "stretches Se–O antisymmetrically"}, {"frequency_cm-1": 708, "symmetry": "Bu (⊥ b)", "relative_intensity": 45, "raman_active": false, "kinetic_energy": "O 88%", "motion": "stretches Se–O antisymmetrically"}, {"frequency_cm-1": 711, "symmetry": "Au (∥ b)", "relative_intensity": 0, "raman_active": false, "kinetic_energy": "O 84%", "motion": "stretches Se–O antisymmetrically"}, {"frequency_cm-1": 713, "symmetry": "Bg", "relative_intensity": null, "raman_active": true, "kinetic_energy": "O 86%", "motion": "stretches Se–O antisymmetrically"}, {"frequency_cm-1": 752, "symmetry": "Ag", "relative_intensity": null, "raman_active": true, "kinetic_energy": "O 85%", "motion": "stretches Se–O antisymmetrically"}, {"frequency_cm-1": 769, "symmetry": "Bu (⊥ b)", "relative_intensity": 27, "raman_active": false, "kinetic_energy": "O 87%", "motion": "stretches Se–O"}, {"frequency_cm-1": 771, "symmetry": "Au (∥ b)", "relative_intensity": 1, "raman_active": false, "kinetic_energy": "O 86%", "motion": "stretches Se–O"}, {"frequency_cm-1": 806, "symmetry": "Bg", "relative_intensity": null, "raman_active": true, "kinetic_energy": "O 85%", "motion": "stretches Se–O"}, {"frequency_cm-1": 869, "symmetry": "Ag", "relative_intensity": null, "raman_active": true, "kinetic_energy": "O 91%", "motion": "stretches Se–O"}, {"frequency_cm-1": 870, "symmetry": "Au (∥ b)", "relative_intensity": 21, "raman_active": false, "kinetic_energy": "O 90%", "motion": "stretches Se–O"}, {"frequency_cm-1": 876, "symmetry": "Bu (⊥ b)", "relative_intensity": 15, "raman_active": false, "kinetic_energy": "O 89%", "motion": "stretches Se–O"}, {"frequency_cm-1": 884, "symmetry": "Bg", "relative_intensity": null, "raman_active": true, "kinetic_energy": "O 89%", "motion": "stretches Se–O"}]}, "structure": {"cell": {"a": 7.9, "b": 5.277, "c": 11.22, "beta": 113.14}, "sites": [["Sc", "4e", 0.0191, 0.0453, 0.1503], ["Sc", "4e", 0.1984, 0.0199, 0.4989], ["Se", "4e", 0.4047, 0.109, 0.8346], ["O", "4e", 0.0365, 0.7498, 0.5323], ["O", "4e", 0.1118, 0.6386, 0.8209], ["O", "4e", 0.2584, 0.1394, 0.9145], ["O", "4e", 0.2672, 0.2341, 0.6867], ["O", "4e", 0.4531, 0.6473, 0.1008]], "relaxed_in": "r²SCAN", "starting_structure": "a calculated one from the Materials Cloud three-dimensional crystals database, as copied in the data set Massive Atomic Diversity"}, "ground_state": {"method": "r²SCAN", "program": "dft", "energy_above_hull_meV_per_atom": 0, "magnetic_order": "none"}, "notes_on_the_results": {"notes": ["The Born charges, as means over directions and each element's atoms, are 3.91 for Sc, 2.93 for Se and −2.15 for O. A line's dipole needn't follow from the mean Born charges, since their principal values run from 1.87 to 3.73 for Se and from −3.80 to −0.77 for O."]}, "run_times": {"this_property": ["r²SCAN DFPT Γ-point phonons, permittivity and Born charges with their ground state (32 atoms, 24 k-points, further k-points of its own for the field's response): 84 s on 16 vCPUs (AMD EPYC)."]}}